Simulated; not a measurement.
{"material": "amorphous SiO₂/largely crystalline HfO₂ with an oxide layer of 50% Po and 50% Ta", "family": "dipole layers between amorphous silica and largely crystalline hafnia", "design": {"dopant": "Po", "codopant": "Ta", "share": 50}, "added_cations_1e14_per_cm2": {"Po": 3.63, "Ta": 3.63}, "method": "Learned potentials made this structure. NEP89 quenched the two films, and PET-MAD relaxed them, and then, with every mass set to 25 u, melted the middle of the stack at 5000 K, held it at 3200 K for 4.5 ps, cooled it to 1400 K in 9 ps and then to 100 K, and relaxed it. r²SCAN at 500 eV (PAW, Γ point, dipole correction) then relaxed it for up to 12 steps, towards 0.12 eV/Å. Atoms tagged 0 stayed where the potentials put them, and those tagged 2 moved as one body. The undoped stacks' and crystalline oxides' values were calculated beforehand in the DFT code, with the same PAW files. A threshold shift is the vacuum step of a blank, which is the same stack with a layer of HfO₂, less this stack's.", "check_against_measurements": "This method missed its check: for six elements, differences between mean shifts were 0.32 V off, where 0.25 was allowed and predicting no change gives 0.44. That supports a large change's direction, and not its size. The other quantities are unchecked. No measured shift was compared for Po.", "limits": "There is no silicon channel, gate metal or fixed charge, and the layer was put at the interface by hand. The potentials have no explicit long-range electrostatics. PET-MAD's energies favour large dipoles more than r²SCAN's do, so it probably exaggerates differences between layers. The slab's free faces can set its gap. The melt's height is fixed by an assumed volume for each oxide, which the added thickness mostly repeats.", "note": "This is one small glass. Its step scatters from glass to glass by 0.6 to 1.2 V, depending on the layer, so only the mean of many is a prediction. A state's shares are as the DFT code divides it among the atoms, and another division would give other shares.", "zero_of_the_shifts": "The blank only adds HfO₂ to HfO₂, which should shift nothing, yet its vacuum step lies 0.26 ± 0.05 V from that of the stack with no layer, for an unknown cause. So the zero of these shifts is unsure by about that much, and those from the blank were mostly more negative than the measured ones.", "threshold_shift_of_all_cells_V": {"mean": -0.796, "standard_error": 0.076, "cells": 125, "mean_from_the_stack_with_no_layer": -0.512}, "r2SCAN": {"vacuum_step_hafnia_less_silica_eV": -1.689, "slab_gap_eV": 2.746, "highest_filled_state_shares": {"Si": 0.0, "O": 0.93, "Hf": 0.05, "Ta": 0.01, "Po": 0.01}, "lowest_empty_state_shares": {"Si": 0.0, "O": 0.46, "Hf": 0.04, "Ta": 0.02, "Po": 0.47}, "threshold_shift_V": -0.163, "largest_force_left_eV_per_angstrom": 0.419, "dopants": {"Po": {"effective_coordination_number": 3.68, "oxygen_bond_angstrom": 2.095, "share_of_its_oxygens_on_Si": 0.47, "share_of_its_oxygens_on_Hf": 0.27}, "Ta": {"effective_coordination_number": 5.13, "oxygen_bond_angstrom": 1.956, "share_of_its_oxygens_on_Si": 0.1, "share_of_its_oxygens_on_Hf": 0.67}}, "Si_O_Si_bridges": 44, "oxygens_on_one_Si": 8, "O_O_bonds": 0}, "structure_from_the_learned_potentials": {"cell_angstrom": [10.5, 10.5, 29.0], "elements": "Si Si Si O O O O O Si O O O O O O O O O Si O Si O O O Si O O O O O Si O Si O O Si Si O Si Si Si O O O Si O O O Si O O Si O Si Si O O O O O O O O Si O O O Si Si O Si Si Hf O O Hf Hf O Hf O O O O O O Hf O Hf O Hf Hf O O Hf Hf O O O O Hf O O Hf O O O O Hf Hf Hf O Hf O O O O O Hf O O O O O Hf O Hf Hf O Hf O O O Hf O Hf O O O O O Hf O O O O Ta O Ta Ta O O O O O Po Po O O O O O Ta O O Po O O O Po O", "tags": "10100011001001011011010010101011010110001111011001101101000110010101100012212221222112122222121212221112112111221111212111212122111122222121112111111111111111111111111111", "positions_angstrom": [[4.846, 7.944, 11.056], [5.356, 6.507, 5.644], [3.741, 1.308, 9.186], [4.18, 5.397, 5.484], [1.628, 4.806, 5.412], [1.114, 8.47, 7.579], [8.059, 9.531, 14.619], [5.354, 6.598, 11.845], [8.049, 5.33, 5.856], [6.78, 2.412, 8.309], [10.016, 4.816, 13.774], [6.089, 2.103, 5.792], [2.906, 4.525, 7.708], [4.951, 3.705, 12.226], [0.042, 10.028, 5.78], [8.207, 8.847, 18.146], [5.167, 9.257, 11.983], [6.75, 5.894, 5.051], [2.957, 5.557, 8.96], [6.479, 4.134, 10.238], [1.043, 8.726, 5.986], [5.507, 7.992, 9.575], [2.514, 9.02, 5.427], [9.442, 9.755, 8.113], [0.785, 2.049, 9.142], [4.476, 9.098, 7.331], [1.295, 2.755, 14.308], [7.927, 3.803, 6.365], [2.251, 9.884, 12.313], [8.487, 1.21, 6.562], [9.291, 5.951, 12.797], [0.202, 1.134, 10.351], [0.017, 8.71, 8.736], [9.835, 5.482, 11.307], [3.513, 2.834, 5.771], [0.648, 4.709, 10.685], [9.424, 1.47, 11.308], [0.571, 7.324, 5.326], [4.574, 1.642, 6.144], [4.758, 7.742, 8.165], [4.973, 3.718, 10.623], [0.329, 3.54, 9.606], [4.649, 2.194, 10.183], [7.672, 5.98, 12.99], [0.358, 5.767, 5.765], [3.225, 7.952, 10.881], [2.368, 2.135, 9.066], [5.62, 6.753, 7.227], [9.351, 6.058, 8.291], [1.606, 5.718, 9.865], [8.642, 4.669, 8.993], [4.083, 9.208, 5.75], [4.022, 4.868, 9.97], [2.375, 9.386, 10.783], [9.804, 0.37, 6.984], [9.662, 7.373, 9.136], [4.896, 7.964, 5.025], [0.142, 5.61, 7.386], [4.504, 1.344, 7.749], [8.37, 2.271, 10.363], [1.348, 4.06, 12.032], [0.369, 1.413, 7.688], [4.37, 0.25, 5.326], [6.123, 6.405, 13.282], [9.456, 5.36, 5.03], [0.931, 9.075, 10.041], [3.315, 7.041, 8.331], [0.337, 3.486, 13.23], [7.649, 3.404, 9.426], [8.207, 6.273, 7.177], [3.06, 4.377, 6.084], [7.349, 2.369, 6.773], [6.624, 7.589, 18.568], [9.957, 5.262, 23.918], [6.46, 8.069, 23.974], [8.22, 10.258, 19.75], [1.211, 9.22, 23.543], [9.959, 0.012, 23.92], [8.208, 3.97, 23.547], [5.777, 7.735, 14.121], [1.209, 7.75, 22.152], [1.207, 5.226, 21.96], [2.958, 5.262, 23.914], [2.98, 3.763, 20.256], [10.016, 3.856, 20.16], [2.959, 1.387, 22.444], [1.369, 3.433, 18.542], [8.211, 9.219, 23.547], [6.456, 2.82, 23.975], [6.458, 1.383, 22.449], [1.208, 3.97, 23.542], [8.206, 2.499, 22.161], [6.177, 3.968, 16.905], [2.96, 6.636, 22.444], [8.274, 4.942, 19.873], [4.717, 10.476, 21.962], [6.535, 9.104, 20.056], [2.96, 8.072, 23.97], [4.714, 5.227, 21.962], [4.709, 3.97, 23.545], [5.428, 5.245, 14.288], [2.923, 6.348, 20.282], [1.183, 10.118, 19.834], [8.21, 7.749, 22.158], [9.886, 9.1, 20.033], [8.344, 3.528, 18.375], [8.208, 5.223, 21.964], [2.985, 7.58, 18.608], [9.901, 7.629, 18.527], [1.125, 1.483, 15.96], [4.712, 7.751, 22.156], [9.957, 1.384, 22.447], [2.916, 1.104, 20.315], [10.105, 0.152, 15.66], [10.081, 6.399, 20.275], [6.365, 6.36, 20.236], [8.208, 10.474, 21.965], [6.666, 2.462, 18.372], [6.458, 5.26, 23.921], [9.937, 1.105, 20.279], [2.995, 9.086, 20.118], [2.802, 0.11, 15.463], [1.207, 10.476, 21.96], [10.036, 2.422, 18.613], [9.962, 8.072, 23.97], [4.734, 10.092, 19.785], [4.713, 9.22, 23.545], [1.207, 2.499, 22.153], [1.25, 4.929, 19.934], [1.204, 6.058, 18.203], [6.468, 1.121, 20.022], [6.537, 3.838, 20.041], [6.46, 6.634, 22.448], [4.71, 2.501, 22.155], [9.958, 6.635, 22.446], [6.459, 0.01, 23.923], [2.96, 0.013, 23.913], [10.324, 2.69, 16.658], [2.957, 2.822, 23.968], [4.071, 0.611, 18.101], [4.747, 4.773, 19.93], [5.275, 10.346, 14.8], [9.959, 2.822, 23.972], [1.22, 0.943, 18.25], [8.066, 1.873, 14.979], [4.332, 1.024, 16.104], [3.31, 10.361, 9.803], [8.072, 0.478, 15.963], [5.206, 5.408, 16.433], [8.942, 0.07, 12.005], [2.752, 7.412, 16.5], [10.228, 7.398, 16.47], [4.761, 8.516, 18.392], [2.902, 2.317, 16.738], [1.255, 6.132, 16.134], [9.81, 9.501, 13.614], [1.234, 8.621, 18.454], [8.462, 0.998, 18.037], [4.634, 2.427, 14.776], [8.284, 6.306, 18.437], [6.243, 6.913, 16.678], [2.911, 2.285, 18.768], [9.826, 2.457, 12.532], [6.258, 1.008, 16.831], [4.132, 9.065, 13.785], [9.846, 7.433, 13.143], [4.402, 5.802, 18.203], [3.412, 4.902, 15.777], [3.712, 3.921, 13.851], [4.664, 3.03, 18.671]]}, "structure_after_r2SCAN": {"cell_angstrom": [10.5, 10.5, 29.0], "elements": "Si Si Si O O O O O Si O O O O O O O O O Si O Si O O O Si O O O O O Si O Si O O Si Si O Si Si Si O O O Si O O O Si O O Si O Si Si O O O O O O O O Si O O O Si Si O Si Si Hf O O Hf Hf O Hf O O O O O O Hf O Hf O Hf Hf O O Hf Hf O O O O Hf O O Hf O O O O Hf Hf Hf O Hf O O O O O Hf O O O O O Hf O Hf Hf O Hf O O O Hf O Hf O O O O O Hf O O O O Ta O Ta Ta O O O O O Po Po O O O O O Ta O O Po O O O Po O", "tags": "10100011001001011011010010101011010110001111011001101101000110010101100012212221222112122222121212221112112111221111212111212122111122222121112111111111111111111111111111", "positions_angstrom": [[4.864, 8.047, 11.044], [5.356, 6.507, 5.644], [3.735, 1.32, 9.171], [4.18, 5.397, 5.484], [1.628, 4.806, 5.412], [1.114, 8.47, 7.579], [8.134, 9.807, 14.702], [5.432, 6.674, 11.727], [8.049, 5.33, 5.856], [6.78, 2.412, 8.309], [10.107, 5.0, 13.694], [6.089, 2.103, 5.792], [2.906, 4.525, 7.708], [4.733, 3.713, 12.136], [0.042, 10.028, 5.78], [8.434, 9.761, 17.738], [5.219, 9.286, 12.057], [6.75, 5.894, 5.051], [2.954, 5.573, 8.926], [6.473, 4.125, 10.259], [1.043, 8.726, 5.986], [5.493, 8.1, 9.557], [2.514, 9.02, 5.427], [9.442, 9.755, 8.113], [0.786, 2.084, 9.126], [4.476, 9.098, 7.331], [1.493, 2.976, 14.078], [7.927, 3.803, 6.365], [2.284, 9.93, 12.334], [8.487, 1.21, 6.562], [9.402, 6.147, 12.724], [0.22, 1.182, 10.346], [0.017, 8.71, 8.736], [9.863, 5.611, 11.232], [3.513, 2.834, 5.771], [0.654, 4.808, 10.6], [9.473, 1.54, 11.34], [0.571, 7.324, 5.326], [4.574, 1.642, 6.144], [4.758, 7.742, 8.165], [4.942, 3.733, 10.563], [0.347, 3.59, 9.572], [4.661, 2.201, 10.141], [7.78, 6.277, 12.904], [0.358, 5.767, 5.765], [3.241, 8.011, 10.928], [2.369, 2.151, 9.05], [5.62, 6.753, 7.227], [9.351, 6.058, 8.291], [1.591, 5.81, 9.771], [8.636, 4.677, 9.005], [4.083, 9.208, 5.75], [4.035, 4.911, 9.918], [2.364, 9.425, 10.786], [9.804, 0.37, 6.984], [9.657, 7.38, 9.13], [4.896, 7.964, 5.025], [0.142, 5.61, 7.386], [4.504, 1.344, 7.749], [8.378, 2.28, 10.38], [1.428, 4.264, 11.93], [0.369, 1.413, 7.688], [4.37, 0.25, 5.326], [6.188, 6.455, 13.135], [9.456, 5.36, 5.03], [0.93, 9.095, 10.048], [3.315, 7.041, 8.331], [0.422, 3.69, 13.113], [7.647, 3.403, 9.438], [8.207, 6.273, 7.177], [3.06, 4.377, 6.084], [7.349, 2.369, 6.773], [6.895, 8.457, 18.244], [10.168, 6.134, 23.541], [6.672, 8.941, 23.597], [8.444, 11.141, 19.424], [1.422, 10.092, 23.166], [10.17, 0.884, 23.542], [8.419, 4.842, 23.17], [5.519, 7.557, 14.174], [1.42, 8.622, 21.775], [1.419, 6.098, 21.583], [3.169, 6.135, 23.537], [3.17, 4.613, 19.869], [10.221, 4.726, 19.78], [3.17, 2.259, 22.067], [1.567, 4.293, 18.11], [8.422, 10.091, 23.17], [6.667, 3.692, 23.598], [6.669, 2.255, 22.072], [1.42, 4.842, 23.165], [8.418, 3.371, 21.784], [6.327, 4.834, 16.573], [3.171, 7.508, 22.067], [8.476, 5.796, 19.487], [4.928, 11.348, 21.584], [6.794, 9.942, 19.747], [3.171, 8.945, 23.592], [4.926, 6.099, 21.585], [4.92, 4.842, 23.167], [5.684, 5.205, 14.062], [3.134, 7.201, 19.895], [1.434, 10.93, 19.518], [8.421, 8.621, 21.781], [10.11, 9.946, 19.637], [8.551, 4.403, 17.975], [8.419, 6.095, 21.587], [3.236, 8.419, 18.243], [10.156, 8.517, 18.123], [1.258, 1.913, 15.807], [4.923, 8.623, 21.779], [10.168, 2.256, 22.07], [3.064, 1.971, 19.967], [10.199, 0.64, 15.556], [10.339, 7.281, 19.882], [6.578, 7.19, 19.844], [8.419, 11.346, 21.587], [6.856, 3.321, 17.965], [6.67, 6.132, 23.544], [10.127, 1.97, 19.92], [3.233, 9.9, 19.789], [2.882, 0.547, 15.283], [1.418, 11.348, 21.583], [10.218, 3.275, 18.237], [10.173, 8.944, 23.593], [4.993, 10.904, 19.496], [4.924, 10.092, 23.168], [1.418, 3.371, 21.776], [1.447, 5.779, 19.55], [1.391, 6.928, 17.79], [6.654, 1.972, 19.673], [6.738, 4.678, 19.622], [6.672, 7.506, 22.071], [4.921, 3.373, 21.778], [10.169, 7.507, 22.069], [6.671, 0.882, 23.546], [3.172, 0.885, 23.536], [10.515, 3.305, 16.287], [3.168, 3.694, 23.591], [4.167, 1.343, 17.87], [4.931, 5.612, 19.524], [5.323, 10.494, 14.772], [10.17, 3.694, 23.594], [1.395, 1.747, 17.959], [8.104, 2.206, 14.656], [4.485, 1.404, 15.902], [3.307, 10.382, 9.817], [8.171, 0.952, 15.818], [5.377, 6.275, 16.0], [9.113, 0.179, 12.149], [2.99, 8.232, 16.042], [10.508, 8.292, 15.982], [5.009, 9.351, 18.054], [3.099, 2.916, 16.367], [1.5, 6.91, 15.744], [9.909, 9.633, 13.811], [1.5, 9.482, 18.066], [8.623, 1.865, 17.73], [4.918, 2.701, 14.604], [8.56, 7.201, 18.08], [6.466, 7.696, 16.469], [3.094, 3.118, 18.391], [9.919, 2.643, 12.447], [6.393, 1.542, 16.672], [4.057, 9.302, 13.766], [10.017, 7.594, 13.104], [4.488, 6.605, 17.792], [3.537, 5.724, 15.429], [3.813, 4.158, 13.834], [4.847, 3.82, 18.305]]}, "run_times": ["melt and quench of 2 cells with the learned potential PET-MAD, 64 runs (170 atoms): 2,126 to 9,686 s each on 4 vCPUs (AMD EPYC, Intel Xeon).", "r²SCAN relaxation, 126 runs (170 atoms): 477 to 2,727 s each on 16 vCPUs (AMD EPYC, Intel Xeon).", "HSE06 single point, 4 runs (170 atoms): 732 to 1,342 s each on 16 vCPUs (AMD EPYC, Intel Xeon)."]}